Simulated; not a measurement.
{"property": "binding of a point defect to a dislocation", "host": "Si", "host_structure": "diamond-cubic", "dislocation": "Frank partial of interstitial type", "burgers_vector": "1/3⟨111⟩, 3.14 Å long", "line": "⟨110⟩", "fault_plane": "{111}", "form": "5/7 ring, with every atom fourfold (rings as seen along the line)", "defect": "Se in place of Si", "series": ["Substitutes for Si, and its vacancy, at the Frank partial of interstitial type in Si, by defect", "Se in place of Si at the dislocations of Si, by dislocation", "Substitutional Se at the Frank partial of interstitial type in diamond-cubic elements, by host"], "definition": "The defect's energy in the perfect crystal less that at its best place found at the core, each over the same cell without it, so that a positive value means attraction. The defect is defined by the atoms added and removed, and may take any shape. The main value has the Fermi level at the middle of each method's own gap, and on each side the charge that HSE06 makes stable there, among those found. The cores' own bands keep their filling.", "cell": "A periodic cell of 624 atoms, 15.4 Å long along the line, has two straight dislocations of opposite sign, joined by a ribbon of extrinsic stacking fault. Each lies 19 Å from the nearest other, and the cell was strained to cancel its mean stress, except along the line. One dislocation takes the defect.", "method": "Plane-wave PAW DFT in our DFT code, at 0 K, with no vibrations or spin–orbit coupling. Every run has a cutoff of 330 eV (the middle of its fade, and below the program's default for many elements) and Gaussian smearing of 0.01 eV. r²SCAN relaxed the structures, at its own lattice. The values in HSE06 and a dielectric-dependent r²SCAN hybrid (8.5% exact exchange, which is 1/ε∞ in r²SCAN) are single points on those. Each supercell's energy follows our DFT code's search for lower electronic states, magnetic ones included. The reference is a perfect supercell of 576 atoms with the same length along the line. Forces are under 0.02 eV/Å, at the k-point (¼, ¼, ¼). Charged cells have Kumagai and Oba's correction, with r²SCAN's static permittivity (a mean of 11.7), and the two cells are aligned by the potential at the atoms farthest from the cores. A charge counts only where our own test finds its carriers bound to the defect, and not spread through the cell or along a core. A carrier that only a hybrid's own relaxation would trap is missed.", "search": "At the core the learned potential PET-MAD made 66 relaxations, from unlike sites and from random leaps. At each charge of the main search another learned potential relaxed 46 starts. DFT relaxed 14 structures: the lowest of those and some sites picked for their strain or bonding, and at other charges its own lowest. The perfect crystal was searched likewise, with 6 in DFT.", "known_errors": "This kind of calculation missed its small check against measurements. In Si, r²SCAN binds neutral O 44% and neutral B 90% more strongly than measured, and neutral Au 53% more weakly, though measurements average over sites. A weaker check of sites, mostly against images of nitride alloys, passed with 9 of 10: in eight cases in GaN, AlN and diamond (four from one experiment) r²SCAN puts the solute on the observed side of the core, as its size alone would, and in GaN it picks the dislocation that gathers more Al, but not the one that gathers more Mg. Binding energies in other hosts, and the charge levels, are unchecked. In 15 repeats, a cell with 1.8 times the atoms changed r²SCAN's binding by 0.025 eV (3%) on average, and by up to 0.08 eV (20%) for a charged dopant in GaAs. In 5, a longer line changed it by 0.016 eV (1%) on average. In 29 random cases, two searches from different seeds, one twice as wide and neither with exchanges of atoms, gave main values within 0.05 eV in 25. For a vacancy and an interstitial in SiC they differed by 0.6 and 0.7 eV (19 and 66%). In 6 cases the energy at some charge differed by over 0.1 eV, so the other charges and the levels are less sure. On 67 bindings in 14 semiconductors, r²SCAN in VASP differed by 0.024 eV (2%) on average, and at most by 0.18 eV (43%), for Cu in InP. That leaves out five in which VASP ended in another spin state, and those in which it gave no value. In 58 tests of r²SCAN, PBEsol and RPBE on small cells, these settings gave forces within 0.5% of those at 600 eV with the default cores.", "charge": {"at_the_core": 0, "in_the_perfect_crystal": 1}, "binding_energy_eV": {"r²SCAN": 1.32, "HSE06": 1.35, "dielectric-dependent r²SCAN hybrid": 1.37}, "agreement": "All find attraction. They span 0.05 eV, or 4% of their mean size.", "by_charge": {"+2": {"r²SCAN at the core": "3 Si at 2.34–2.40 Å, 0.0 μB", "r²SCAN in the perfect crystal": "4 Si at 2.52 Å, 0.0 μB", "binding_eV": {"r²SCAN": 0.82, "HSE06": 0.75}}, "+1": {"r²SCAN at the core": "3 Si at 2.33–2.39 Å, 1.0 μB", "r²SCAN in the perfect crystal": "4 Si at 2.54 Å, 1.0 μB", "binding_eV": {"r²SCAN": 1.04, "HSE06": 1.08}}, "0": {"r²SCAN at the core": "4 Si at 2.37–2.95 Å, 0.0 μB", "r²SCAN in the perfect crystal": "4 Si at 2.55–2.56 Å, 0.0 μB", "binding_eV": {"r²SCAN": 1.52, "HSE06": 1.7}}, "−2": {"r²SCAN at the core": "leaves electrons in a band", "r²SCAN in the perfect crystal": "leaves electrons in a band"}}, "charge_levels": {"about": "Transitions between the charges that count, in eV above the perfect crystal's valence edge, so with no shallow, hydrogen-like ones. HSE06 has only the charges that r²SCAN makes stable in or near its gap, at the core or in the crystal. The core's are given only within the window in which the clean core stays neutral, as judged by the clean array's bands and by opening a bond to trap two carriers.", "r²SCAN": {"crystal's_gap": 0.77, "in_the_perfect_crystal": {"+2/+1": 0.23, "+1/0": 0.58}, "window": [0.16, 0.42], "at_the_core": "none found", "binding_eV_with_the_Fermi_level_at_the_window's_ends": [1.03, 1.36]}, "HSE06": {"crystal's_gap": 1.15, "in_the_perfect_crystal": {"+2/+1": 0.56, "+1/0": 0.92}, "window": [0.19, 0.8], "at_the_core": {"+2/+1": 0.23, "+1/0": 0.3}, "binding_eV_with_the_Fermi_level_at_the_window's_ends": [0.75, 1.58]}}, "by_place": {"about": "r²SCAN's binding at each unlike place that it relaxed, with the charge 0 there and in the perfect crystal. It leaves out 2 where the defect didn't hold that charge or the other dislocation changed, which may be lower.", "columns": ["x from the core's middle (Å)", "y", "the clean site's volume (% over the crystal's)", "nearest atoms", "binding (eV)"], "rows": [[-2.1, -1.6, 5.0, "4 Si at 2.37–2.95 Å", 1.52], [0.4, -0.4, -2.9, "3 Si at 2.34–2.63 Å", 1.26], [0.8, 1.1, -3.9, "3 Si at 2.31–2.39 Å", 1.1], [-2.7, 2.5, 10.2, "4 Si at 2.47–3.06 Å", 1.03], [-3.1, -0.4, 4.7, "3 Si at 2.40–2.64 Å", 0.98]]}, "structures_in_r²SCAN": {"about": "Of the main states. Atoms are given in Å from the guest, with z along the line, and at the core y normal to {111}. The crystal's nearest neighbours are 2.36 Å apart. A Löwdin charge depends on its basis, and suits only a comparison of the two places.", "clean_core": {"period_ang": 3.85, "in_7.70_ang_of_line": {"rings_of_3_4_5_or_7_atoms": {"5": 4, "7": 6}, "atoms_without_their_four_usual_neighbours": {}}, "shortest_and_longest_bonds_ang": {"Si–Si": [2.26, 2.54]}, "least_and_greatest_bond_angle_deg": [86, 133]}, "at_the_core": {"ang_from_the_core's_middle": 2.6, "side": "away from the extra half-plane (stretched)", "clean_site's_Voronoi_volume_percent_over_the_crystal's": 5.0, "clean_site's_neighbours": {"Si": 4}, "electron's_potential_energy_at_the_clean_site_over_the_far_atoms'_eV": -0.25, "nearest_atoms": "4 Si at 2.37–2.95 Å", "ang_off_its_site": 0.68, "host_atoms_that_moved_over_0.3_bonds": 0, "Lowdin_charge_e": -0.21, "moment_added_to_the_cell_muB": 0.0, "atoms": ["Se 0.00 0.00 0.00", "Si 0.18 -2.36 0.02", "Si -1.03 1.30 -1.76", "Si -0.40 1.58 2.45", "Si 1.93 1.40 1.74", "Si 2.12 1.20 -2.33", "Si 0.18 0.35 -3.47", "Si -2.10 -2.81 0.13", "Si 2.54 2.44 -0.27", "Si -2.82 0.66 2.14", "Si -3.25 0.58 -1.70", "Si 1.25 -3.06 2.05", "Si 1.29 -3.20 -1.87", "Si -3.16 -1.84 -1.78", "Si 3.63 -0.39 1.81", "Si -3.05 -1.77 2.08"]}, "in_the_perfect_crystal": {"nearest_atoms": "4 Si at 2.54 Å", "ang_off_its_site": 0.0, "host_atoms_that_moved_over_0.3_bonds": 0, "Lowdin_charge_e": 0.04, "moment_added_to_the_cell_muB": 1.0, "guest's_Hirshfeld_moment_muB": 0.05, "charge_correction_eV": 0.07, "atoms": ["Se 0.00 0.00 0.00", "Si 0.00 2.54 0.00", "Si 1.20 -0.85 -2.07", "Si -2.39 -0.85 0.00", "Si 1.20 -0.85 2.07", "Si -0.02 0.01 -3.87", "Si -0.02 0.01 3.88", "Si -1.13 3.15 -1.95", "Si -2.22 -3.18 0.00", "Si -1.13 3.15 1.95", "Si 1.11 -3.18 -1.92", "Si -3.35 0.01 -1.95", "Si 2.26 3.15 0.00", "Si 1.11 -3.18 1.92", "Si -3.35 0.01 1.95", "Si 3.37 0.01 -1.92", "Si 3.37 0.01 1.92"]}}, "run_times": ["r²SCAN relaxation of the host alone in the dipole's cell, with a search for lower electronic states, in our DFT code (624 atoms): 403 s on 32 vCPUs (AMD EPYC).", "a search of a defect's sites and shapes, with the learned potential PET-MAD, 2 runs (576 to 624 atoms): 188 to 315 s each on 16 vCPUs (AMD EPYC).", "r²SCAN relaxation of the defect in the dipole's cell, with a search for lower electronic states, in our DFT code, 14 runs (624 atoms): 32 to 85 s each on one H100.", "relaxations with a learned potential, and not DFT, 8 runs (576 to 624 atoms): 3 to 15 s each on one shared H100.", "HSE06 single point of the defect in the dipole's cell, with a search for lower electronic states, in our DFT code, 4 runs (624 atoms): 59 to 61 s each on one H100.", "HSE06 single point of the host alone in the dipole's cell, with a search for lower electronic states, in our DFT code (624 atoms): 51 s on one H200.", "r²SCAN relaxation of carriers that the clean core traps, in the dipole's cell, with a search for lower electronic states, in our DFT code, 2 runs (624 atoms): 420 to 443 s each on 32 vCPUs (AMD EPYC).", "dielectric-dependent r²SCAN hybrid single point of the defect in the dipole's cell, with a search for lower electronic states, in our DFT code (624 atoms): 76 s on one H100.", "dielectric-dependent r²SCAN hybrid single point of the host alone in the dipole's cell, with a search for lower electronic states, in our DFT code (624 atoms): 70 s on one H100.", "r²SCAN relaxation of the host alone in the perfect supercell, with a search for lower electronic states, in our DFT code (576 atoms): 321 s on 32 vCPUs (AMD EPYC).", "r²SCAN relaxation of the defect in the perfect supercell, with a search for lower electronic states, in our DFT code, 6 runs (576 atoms): 30 to 69 s each on one H100.", "HSE06 single point of the defect in the perfect supercell, with a search for lower electronic states, in our DFT code, 3 runs (576 atoms): 51 to 53 s each on one H100.", "HSE06 single point of the host alone in the perfect supercell, with a search for lower electronic states, in our DFT code (576 atoms): 47 s on one H100.", "dielectric-dependent r²SCAN hybrid single point of the defect in the perfect supercell, with a search for lower electronic states, in our DFT code (576 atoms): 69 s on one H100.", "dielectric-dependent r²SCAN hybrid single point of the host alone in the perfect supercell, with a search for lower electronic states, in our DFT code (576 atoms): 56 s on one H200."]}